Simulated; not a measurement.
{"material": "amorphous SiO₂/largely crystalline HfO₂ with an oxide layer of Ac, at 10.9×10¹⁴ cations/cm²", "family": "thinner and thicker dipole layers between amorphous silica and largely crystalline hafnia", "design": {"dopant": "Ac", "codopant": null, "share": 50, "cations": 12}, "added_cations_1e14_per_cm2": {"Ac": 10.88}, "method": "Learned potentials made this structure. NEP89 quenched the two films, and PET-MAD relaxed them, and then, with every mass set to 25 u, melted the middle of the stack at 5000 K, held it at 3200 K for 4.5 ps, cooled it to 1400 K in 9 ps and then to 100 K, and relaxed it. r²SCAN at 500 eV (PAW, Γ point, dipole correction) then relaxed it for up to 12 steps, towards 0.12 eV/Å. Atoms tagged 0 stayed where the potentials put them, and those tagged 2 moved as one body. The undoped stacks' and crystalline oxides' values were calculated beforehand in the DFT code, with the same PAW files. A threshold shift is the vacuum step of a blank, which is the same stack with a layer of HfO₂, less this stack's. The blank's layer has as many cations as this one. What HSE06 adds to the blank is taken from a blank with eight. No cell was tested for whether bonds still join the silica to the hafnia.", "check_against_measurements": "At this dose the method failed its check. With La, Al and Y, mean shifts from the blank were 0.37 V off, where predicting no shift gives 0.29, though the three came out in the measured order. From the stack with no layer, which wasn't the check's zero, they were 0.20 V off. The measured values were interpolated or scaled from other doses, and the other elements and quantities are unchecked at this one. No measured shift was compared for Ac.", "limits": "There is no silicon channel, gate metal or fixed charge, and the layer was put at the interface by hand. The potentials have no explicit long-range electrostatics. PET-MAD's energies favour large dipoles more than r²SCAN's do, so it probably exaggerates differences between layers. The slab's free faces can set its gap. The melt's height is fixed by an assumed volume for each oxide, which the added thickness mostly repeats.", "note": "This is one small glass. Its step scatters from glass to glass by 0.6 to 1.2 V, depending on the layer, so only the mean of many is a prediction. A state's shares are as the DFT code divides it among the atoms, and another division would give other shares.", "zero_of_the_shifts": "The blank only adds HfO₂ to HfO₂, which should shift nothing, yet its vacuum step lies 0.41 ± 0.05 V from that of the stack with no layer, for an unknown cause. So the zero of these shifts is unsure by about that much, and those from the blank were mostly more negative than the measured ones.", "threshold_shift_of_all_cells_V": {"mean": -0.761, "standard_error": 0.081, "cells": 127, "mean_from_the_stack_with_no_layer": -0.349}, "r2SCAN": {"vacuum_step_hafnia_less_silica_eV": -1.354, "slab_gap_eV": 3.442, "highest_filled_state_shares": {"O": 0.94, "Si": 0.01, "Hf": 0.01, "Ac": 0.05}, "lowest_empty_state_shares": {"O": 0.4, "Si": 0.0, "Hf": 0.6, "Ac": 0.0}, "threshold_shift_V": -0.485, "largest_force_left_eV_per_angstrom": 0.179, "dopants": {"Ac": {"effective_coordination_number": 5.89, "oxygen_bond_angstrom": 2.565, "share_of_its_oxygens_on_Si": 0.53, "share_of_its_oxygens_on_Hf": 0.32}}, "Si_O_Si_bridges": 41, "oxygens_on_one_Si": 15, "O_O_bonds": 0}, "structure_from_the_learned_potentials": {"cell_angstrom": [10.5, 10.5, 32.0], "elements": "O O O O O Si Si O O O O O O O Si O O Si O O O Si Si Si Si O O Si O O O Si O Si O O O O O O O Si O O O Si O Si O O Si Si O O Si O Si O O Si Si O O O Si O Si O O Si O Si O O O O Hf Hf O Hf Hf O O O O O O O O Hf O O Hf Hf O Hf O Hf Hf O O O Hf O Hf Hf O Hf O Hf O O O O Hf O Hf Hf O Hf O Hf O Hf O O O O O O O O O O O O O O O Hf Hf Hf O O Ac Ac O Ac Ac O O O Ac O O Ac Ac Ac O Ac O O Ac O Ac Ac O O O O O O O O", "tags": "000100001100000111100001011101001111100100100110101111101101001110011110211212212211111222212122211111211222112122121222111211122212112221212112111111111111111111111111111111", "positions_angstrom": [[8.595, 2.858, 5.408], [7.49, 2.323, 7.718], [4.572, 2.184, 8.002], [5.468, 8.938, 12.513], [8.938, 7.068, 8.659], [7.246, 3.088, 6.309], [4.482, 1.883, 6.413], [7.182, 4.684, 6.591], [5.412, 5.228, 11.778], [3.401, 0.765, 9.896], [0.291, 10.341, 8.072], [3.583, 8.041, 5.956], [9.866, 8.601, 6.366], [5.073, 6.066, 6.52], [10.054, 2.414, 6.01], [10.337, 4.694, 11.884], [1.87, 5.732, 13.497], [4.817, 1.535, 9.513], [5.078, 2.936, 10.315], [5.875, 2.416, 5.729], [7.478, 7.368, 6.558], [3.532, 6.531, 6.56], [8.811, 2.454, 8.64], [8.59, 9.619, 16.694], [6.568, 6.095, 7.094], [9.074, 3.73, 9.643], [2.117, 9.012, 10.645], [4.052, 2.434, 13.416], [2.935, 6.519, 8.08], [3.342, 5.048, 10.225], [10.207, 0.818, 5.672], [3.209, 9.513, 6.543], [3.505, 3.501, 12.314], [0.665, 8.81, 11.403], [2.318, 2.728, 16.449], [2.164, 10.467, 15.86], [8.995, 1.144, 9.587], [2.65, 5.409, 5.746], [6.499, 6.269, 8.715], [5.921, 0.403, 9.942], [4.184, 0.282, 6.168], [2.167, 3.931, 6.287], [0.753, 5.475, 9.583], [8.343, 9.506, 8.185], [10.048, 2.59, 7.62], [7.659, 6.936, 9.705], [7.535, 2.415, 13.079], [9.527, 10.202, 9.082], [8.494, 5.936, 10.728], [0.786, 3.398, 5.584], [4.411, 4.153, 11.126], [1.872, 1.515, 15.422], [10.002, 9.363, 10.398], [4.604, 8.848, 10.26], [0.425, 5.939, 12.834], [2.064, 4.099, 7.922], [3.312, 9.653, 9.699], [0.573, 9.576, 12.81], [1.741, 9.798, 5.948], [9.859, 4.986, 10.332], [8.673, 8.107, 7.39], [3.147, 9.31, 8.146], [0.634, 7.22, 11.755], [5.839, 6.112, 14.676], [6.096, 9.521, 11.055], [3.262, 2.797, 5.882], [2.335, 5.307, 8.992], [7.101, 8.254, 10.466], [7.245, 0.037, 12.004], [6.547, 1.101, 13.054], [2.764, 1.704, 14.04], [0.245, 10.005, 6.482], [3.932, 2.801, 26.526], [4.796, 2.823, 22.85], [9.063, 6.037, 17.94], [1.49, 2.8, 26.586], [8.966, 0.973, 22.513], [2.64, 4.55, 26.16], [9.14, 8.05, 24.572], [1.166, 9.97, 21.085], [0.051, 6.299, 25.062], [9.181, 9.805, 26.522], [2.654, 9.612, 22.374], [7.064, 4.693, 21.122], [5.098, 6.277, 22.768], [5.11, 9.831, 22.979], [2.072, 9.271, 19.534], [9.18, 2.804, 26.524], [6.739, 2.802, 26.579], [2.639, 1.05, 26.159], [6.42, 1.052, 24.761], [7.861, 6.53, 22.534], [7.886, 4.552, 26.153], [3.824, 4.651, 22.372], [1.49, 9.798, 26.585], [0.053, 2.802, 25.056], [9.142, 1.058, 24.568], [0.728, 2.791, 20.986], [3.91, 0.886, 22.441], [5.035, 1.077, 20.805], [5.704, 6.252, 19.138], [10.169, 0.99, 20.82], [2.639, 8.049, 26.162], [1.221, 3.201, 19.109], [0.939, 6.001, 21.345], [5.301, 6.302, 25.052], [6.416, 4.552, 24.762], [7.886, 8.051, 26.154], [4.424, 7.496, 16.86], [6.131, 2.895, 20.915], [3.892, 1.052, 24.574], [9.78, 8.888, 17.631], [6.74, 6.302, 26.577], [3.933, 9.804, 26.531], [9.0, 8.192, 22.423], [3.891, 8.056, 24.575], [4.049, 8.145, 22.469], [7.889, 1.052, 26.151], [1.168, 1.051, 24.77], [0.055, 9.8, 25.055], [10.327, 6.287, 22.95], [8.658, 4.547, 22.473], [2.835, 6.634, 21.618], [5.302, 2.802, 25.053], [7.918, 9.842, 21.988], [4.423, 4.024, 20.582], [10.194, 2.779, 22.882], [1.166, 4.552, 24.774], [1.492, 6.299, 26.592], [3.935, 6.302, 26.528], [10.359, 9.841, 22.931], [6.74, 9.803, 26.58], [1.918, 4.239, 21.917], [0.033, 8.081, 21.015], [9.137, 4.558, 24.569], [3.888, 4.556, 24.572], [9.181, 6.301, 26.533], [7.688, 2.546, 22.244], [1.168, 8.046, 24.773], [9.751, 7.492, 19.022], [5.301, 9.803, 25.056], [6.48, 6.647, 20.875], [6.67, 2.274, 19.146], [6.417, 8.053, 24.763], [7.468, 4.96, 13.427], [0.993, 8.214, 15.172], [8.16, 0.542, 17.336], [0.179, 4.396, 17.165], [6.621, 2.404, 16.419], [4.944, 3.194, 14.518], [1.63, 6.122, 16.576], [3.184, 8.055, 14.283], [4.784, 9.412, 15.444], [4.99, 1.348, 12.645], [9.954, 4.542, 20.941], [6.538, 10.275, 19.196], [6.754, 6.224, 16.995], [3.877, 7.292, 12.158], [7.961, 4.266, 15.786], [3.331, 7.266, 18.88], [9.794, 6.301, 13.928], [4.852, 4.05, 17.211], [3.663, 5.232, 15.37], [9.287, 9.643, 15.226], [3.599, 2.43, 18.506], [9.509, 0.779, 13.49], [0.921, 6.323, 19.336], [5.01, 0.522, 17.534], [7.233, 8.698, 16.848], [2.236, 1.405, 21.303], [5.088, 8.223, 20.762], [6.598, 0.566, 14.596], [8.056, 7.748, 20.146], [0.318, 1.85, 15.076]]}, "structure_after_r2SCAN": {"cell_angstrom": [10.5, 10.5, 32.0], "elements": "O O O O O Si Si O O O O O O O Si O O Si O O O Si Si Si Si O O Si O O O Si O Si O O O O O O O Si O O O Si O Si O O Si Si O O Si O Si O O Si Si O O O Si O Si O O Si O Si O O O O Hf Hf O Hf Hf O O O O O O O O Hf O O Hf Hf O Hf O Hf Hf O O O Hf O Hf Hf O Hf O Hf O O O O Hf O Hf Hf O Hf O Hf O Hf O O O O O O O O O O O O O O O Hf Hf Hf O O Ac Ac O Ac Ac O O O Ac O O Ac Ac Ac O Ac O O Ac O Ac Ac O O O O O O O O", "tags": "000100001100000111100001011101001111100100100110101111101101001110011110211212212211111222212122211111211222112122121222111211122212112221212112111111111111111111111111111111", "positions_angstrom": [[8.595, 2.858, 5.408], [7.49, 2.323, 7.718], [4.572, 2.184, 8.002], [5.614, 8.908, 12.455], [8.938, 7.068, 8.659], [7.246, 3.088, 6.309], [4.482, 1.883, 6.413], [7.182, 4.684, 6.591], [5.479, 5.149, 11.636], [3.385, 0.747, 9.901], [0.291, 10.341, 8.072], [3.583, 8.041, 5.956], [9.866, 8.601, 6.366], [5.073, 6.066, 6.52], [10.054, 2.414, 6.01], [10.352, 4.692, 11.851], [2.03, 5.7, 13.219], [4.812, 1.481, 9.474], [5.164, 2.856, 10.268], [5.875, 2.416, 5.729], [7.478, 7.368, 6.558], [3.532, 6.531, 6.56], [8.811, 2.454, 8.64], [8.574, 9.631, 16.436], [6.568, 6.095, 7.094], [9.087, 3.748, 9.614], [2.077, 8.929, 10.583], [3.906, 2.389, 13.29], [2.935, 6.519, 8.08], [3.401, 5.0, 10.134], [10.207, 0.818, 5.672], [3.209, 9.513, 6.543], [3.473, 3.435, 12.128], [0.655, 8.824, 11.405], [2.078, 3.207, 15.986], [1.797, 11.019, 15.999], [9.011, 1.151, 9.58], [2.65, 5.409, 5.746], [6.499, 6.269, 8.715], [5.896, 0.31, 9.74], [4.184, 0.282, 6.168], [2.167, 3.931, 6.287], [0.77, 5.511, 9.578], [8.343, 9.506, 8.185], [10.048, 2.59, 7.62], [7.663, 6.926, 9.696], [7.361, 2.58, 12.721], [9.527, 10.202, 9.082], [8.498, 5.936, 10.712], [0.786, 3.398, 5.584], [4.459, 4.086, 11.026], [1.587, 1.876, 15.15], [9.978, 9.374, 10.398], [4.584, 8.842, 10.274], [0.498, 5.91, 12.82], [2.064, 4.099, 7.922], [3.287, 9.63, 9.714], [0.618, 9.702, 12.736], [1.741, 9.798, 5.948], [9.871, 4.997, 10.321], [8.673, 8.107, 7.39], [3.147, 9.31, 8.146], [0.453, 7.267, 11.822], [5.732, 6.348, 14.361], [6.103, 9.514, 10.968], [3.262, 2.797, 5.882], [2.335, 5.307, 8.992], [7.121, 8.267, 10.392], [7.17, 0.152, 11.774], [6.472, 1.227, 12.826], [2.534, 1.726, 13.803], [0.245, 10.005, 6.482], [3.692, 3.08, 26.159], [4.585, 3.069, 22.523], [8.898, 6.105, 17.71], [1.25, 3.079, 26.219], [8.774, 1.236, 22.122], [2.399, 4.828, 25.794], [8.9, 8.328, 24.205], [0.973, 10.235, 20.656], [-0.189, 6.578, 24.695], [8.94, 10.083, 26.155], [2.448, 9.858, 21.96], [6.888, 4.916, 20.763], [4.92, 6.543, 22.436], [4.881, 10.121, 22.639], [1.946, 9.645, 19.137], [8.94, 3.083, 26.158], [6.498, 3.08, 26.212], [2.398, 1.328, 25.793], [6.179, 1.331, 24.394], [7.705, 6.742, 22.234], [7.645, 4.83, 25.786], [3.632, 4.89, 21.953], [1.25, 10.077, 26.218], [-0.187, 3.08, 24.689], [8.902, 1.337, 24.201], [0.52, 3.055, 20.529], [3.687, 1.17, 22.038], [4.802, 1.32, 20.42], [5.442, 6.402, 18.965], [9.954, 1.25, 20.447], [2.399, 8.327, 25.795], [0.961, 3.322, 18.688], [0.78, 6.237, 21.042], [5.061, 6.581, 24.685], [6.175, 4.831, 24.395], [7.646, 8.329, 25.787], [4.422, 7.51, 16.613], [5.942, 3.113, 20.488], [3.652, 1.331, 24.207], [9.815, 8.959, 17.35], [6.499, 6.581, 26.21], [3.692, 10.083, 26.164], [8.816, 8.437, 22.022], [3.65, 8.334, 24.208], [3.853, 8.424, 22.091], [7.648, 1.331, 25.784], [0.927, 1.329, 24.403], [-0.186, 10.078, 24.688], [10.18, 6.646, 22.623], [8.436, 4.731, 22.098], [2.667, 6.873, 21.316], [5.061, 3.08, 24.686], [7.717, 10.101, 21.62], [4.224, 4.22, 20.237], [9.957, 3.045, 22.539], [0.925, 4.831, 24.408], [1.252, 6.578, 26.226], [3.695, 6.581, 26.162], [10.135, 10.11, 22.59], [6.5, 10.081, 26.213], [1.732, 4.465, 21.534], [-0.143, 8.376, 20.652], [8.897, 4.836, 24.202], [3.648, 4.834, 24.205], [8.94, 6.58, 26.166], [7.448, 2.776, 21.905], [0.927, 8.325, 24.406], [9.586, 7.578, 18.71], [5.061, 10.081, 24.689], [6.289, 6.88, 20.615], [6.728, 2.37, 18.915], [6.177, 8.331, 24.396], [7.444, 5.021, 13.273], [1.128, 8.652, 15.164], [8.062, 0.482, 17.145], [-0.116, 4.646, 16.388], [6.526, 2.375, 16.258], [4.785, 3.135, 14.4], [1.608, 6.473, 16.396], [3.185, 8.286, 14.059], [5.233, 9.176, 14.999], [4.857, 1.238, 12.602], [9.762, 4.823, 20.616], [6.428, 10.37, 18.999], [6.576, 6.142, 16.872], [3.958, 7.194, 12.129], [7.898, 4.336, 15.595], [3.149, 7.444, 18.514], [9.989, 6.036, 14.076], [4.716, 3.963, 17.08], [3.548, 5.316, 15.277], [9.273, 9.741, 14.978], [3.212, 2.216, 18.003], [9.378, 0.847, 13.195], [0.805, 6.589, 19.094], [4.967, 0.558, 17.219], [7.31, 8.584, 16.513], [2.017, 1.67, 20.93], [4.959, 8.505, 20.459], [6.798, 0.675, 14.324], [7.889, 7.955, 19.876], [0.061, 2.239, 14.713]]}, "run_times": ["melt and quench of 2 cells with the learned potential PET-MAD, 64 runs (174 atoms): 2,699 to 5,147 s each on 4 vCPUs (AMD EPYC, Intel Xeon).", "r²SCAN relaxation, 128 runs (174 atoms): 419 to 4,135 s each on 16 vCPUs (AMD EPYC, Intel Xeon).", "a step, with no result as it stopped with an error, 8 runs: 7 to 9 s each on 16 vCPUs (AMD EPYC, Intel Xeon)."]}